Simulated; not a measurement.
{"formula": "Ca2InN", "space_group": "Cmcm", "property": "core-level shift in X-ray photoemission", "of": {"line": "N 1s", "reference": "TiN, in space group 225"}, "method": {"name": "r²SCAN without spin–orbit coupling, with a core electron lifted to the Fermi level on one atom in a supercell of 48 atoms, and the valence electrons relaxed (ΔSCF). Our own script subtracts the reference crystal's result", "program": "VASP 6.6.1", "known_error": "In our tests on 43 lines of metals it missed the measured shifts by 0.3 eV on average, and Pd's and Pt's in intermetallics were about 0.6 too high."}, "notes": ["A positive shift is a higher binding energy than the reference's. The initial-state part is from the level's depth in the ground state, and the screening part is positive where the hole is screened less well than in the reference. Satellites, vibrations and surfaces are left out.", "The level's depth is from the crystal's own cell, and the screening part from two runs of the supercell with the same settings, with the hole and without. There the hole's atom is a species of its own, and the others may have softer PAW files.", "The reference was calculated at its measured structure."], "values": {"binding_energy_from_the_fermi_level_eV": 394.18, "binding_energy_shift_eV": -2.99, "initial_state_part_eV": -2.94, "screening_part_eV": -0.05, "counted_from": "the Fermi level", "reference_counted_from": "the Fermi level"}, "structure": {"cell": {"a": 3.484, "b": 20.298, "c": 4.972}, "sites": [["Ca", "4c", 0, 0.1217, 0.25], ["Ca", "4c", 0, 0.281, 0.25], ["In", "4c", 0, 0.4617, 0.25], ["N", "4c", 0, 0.6995, 0.25]], "relaxed_in": "r²SCAN", "starting_structure": "a measured one from the Crystallography Open Database"}, "ground_state": {"method": "r²SCAN", "program": "our DFT code", "energy_above_hull_meV_per_atom": 0, "magnetic_order": "none"}, "run_times": {"this_property": ["VASP, r²SCAN ground state with its core levels, 2 runs: 46 s (2 atoms, 22×22×22 k-mesh) and 1.9 min (8 atoms, 560 k-points) on 16 vCPUs (AMD EPYC).", "VASP, r²SCAN ΔSCF core-level binding energy from a ground state and a core-hole run, 2 runs: 6.1 min (54 atoms, 4×4×4 k-mesh) and 12 min (48 atoms, 36 k-points) on 16 vCPUs (AMD EPYC).", "Together these used 5.5 vCPU-hours.", "Its runs, timed or not, include those on its reference."]}}